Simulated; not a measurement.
{"material": "amorphous Ti₀.₇Nd₀.₃O₁.₈₅ on GaN", "family": "amorphous insulators on GaN and silicon carbide", "design": {"channel": "GaN", "host": "Ti", "guest": "Nd", "share": 0.3, "nitrogen": 0}, "what": "one periodic stack of amorphous Ti₀.₇Nd₀.₃O₁.₈₅ and GaN(0001), with two interfaces", "formula": "Ga120Nd12Ti28H18N120O83", "method": "Quenched from the melt with the learned potential PET-MAD, and partly relaxed in r²SCAN (our DFT code) with the channel's inner planes held. The barriers use this stack's line-up, HSE06 edges for the channel, and dielectric-dependent PBE0 edges for the vibrating glass. The channel is two mirrored halves, whose backs are capped with hydrogen and face each other across a gap.", "check_against_measurements": {"summary": "Barriers for holes were compared with 18 photoemission values from three groups, mostly of simple oxides on GaN. A change of insulator within one group's values was 0.63 eV off, against 1.03 eV for predicting no change, but among the metal oxides alone it was hardly better than predicting no change. Barriers for electrons failed the same check (1.6 eV off, no better than no change), and oxynitrides, the interface's own dipole and the other properties are unchecked.", "properties": {"barrier for holes": {"bar": "missed, with an error in a change of 0.63 eV, where 0.5 was allowed and predicting no change gives 1.03", "least_change_taken_as_resolved": "0.65 eV"}}, "failed": {"barrier for electrons": "an error in a change of 1.63 eV, against a bar of 0.50 and 1.60 for predicting no change"}}, "known_limit": "Against 12 measured cases on GaN and SiC, ten of this method's conduction edges were within about 0.8 eV, as often high as low. MgO's was about 3 eV too low, and that of an oxide of Al and Ti 1.5 eV too high. So a change in the barrier for electrons between insulators was no better than predicting none. Where our DFT code holds a lanthanide's 4f shell in the core, it uses pslibrary's PAW files with an added f projector. That projector was set by agreement with VASP, so a repeat in VASP isn't wholly independent.", "caveats": ["The learned potential treated Nd as La. DFT has Nd with its 4f shell in the core, so the edges leave out any 4f levels.", "By our own rule, a cell is partly crystallised if its cations' strongest Bragg peak is over half a perfect crystal's. Glassy ones have 0.15 to 0.4 of it, and some lie between.", "The hybrid's gaps of these glasses can miss those of real films by about 2 eV either way. Silica's is 9.9 eV against a measured 8.9 (Afanas'ev and Stesmans, 2000), and MgO's barriers on GaN are 2.3 eV for holes and 0.1 for electrons, against a measured 1.2 and 2.8 (Supardan and colleagues, 2019)."], "against_photoemission": "This very pair wasn't compared. In the check's TiO₂ on GaN, the insulator's conduction edge over the channel's valence edge is 0.53 eV above one group's measured value, and the barrier for holes is 0.34 eV above one group's measured value. This design may miss by another amount.", "quench_ps": 13.8, "partly_crystallised": false, "strongest_bragg_peak_of_the_cations": 0.23, "barriers_ev": {"electrons": 0.593, "holes": 1.213}, "r2scan_gap_at_one_k_point_ev": 2.104, "largest_force_left_ev_angstrom": 0.077, "structure_from_learned_potential": {"lattice_angstrom": [[9.567, 5.524, 0.0], [-9.567, 5.524, 0.0], [0.0, 0.0, 47.524]], "sites_fractional": [["Ga", 0.9945, 0.4962, 0.5924], ["Ga", 0.1606, 0.8282, 0.592], ["Ga", 0.9971, 0.9971, 0.5906], ["Ga", 0.1719, 0.3328, 0.5923], ["Ga", 0.3345, 0.666, 0.5901], ["Ga", 0.3232, 0.1569, 0.59], ["Ga", 0.501, 0.5029, 0.5872], ["Ga", 0.6695, 0.8353, 0.586], ["Ga", 0.4994, 0.0004, 0.5835], ["Ga", 0.6586, 0.3365, 0.5945], ["Ga", 0.8323, 0.6671, 0.5904], ["Ga", 0.8326, 0.1639, 0.5925], ["N", 0.165, 0.6638, 0.5785], ["N", 0.3294, 0.9938, 0.5766], ["N", 0.1621, 0.1645, 0.5767], ["N", 0.3324, 0.501, 0.576], ["N", 0.4979, 0.8331, 0.5755], ["N", 0.4917, 0.3282, 0.5775], ["N", 0.6679, 0.6679, 0.5748], ["N", 0.8355, 0.0032, 0.5761], ["N", 0.6668, 0.1707, 0.5789], ["N", 0.8284, 0.4946, 0.5777], ["N", 0.9998, 0.8328, 0.5764], ["N", 0.0001, 0.3305, 0.5791], ["Ga", 0.1658, 0.6661, 0.5367], ["Ga", 0.3308, 0.9989, 0.5351], ["Ga", 0.1657, 0.1669, 0.536], ["Ga", 0.3324, 0.4995, 0.5354], ["Ga", 0.499, 0.8317, 0.5343], ["Ga", 0.4995, 0.3321, 0.5362], ["Ga", 0.6677, 0.6663, 0.5346], ["Ga", 0.8353, 0.0018, 0.5354], ["Ga", 0.6693, 0.1701, 0.5361], ["Ga", 0.8328, 0.4991, 0.5367], ["Ga", 0.9998, 0.8333, 0.5359], ["Ga", 0.0007, 0.3334, 0.5371], ["N", 0.0, 0.5, 0.5223], ["N", 0.1667, 0.8333, 0.5223], ["N", 0.0, 0.0, 0.5223], ["N", 0.1667, 0.3333, 0.5223], ["N", 0.3333, 0.6667, 0.5223], ["N", 0.3333, 0.1667, 0.5223], ["N", 0.5, 0.5, 0.5223], ["N", 0.6667, 0.8333, 0.5223], ["N", 0.5, 0.0, 0.5223], ["N", 0.6667, 0.3333, 0.5223], ["N", 0.8333, 0.6667, 0.5223], ["N", 0.8333, 0.1667, 0.5223], ["Ga", 0.0, 0.5, 0.4811], ["Ga", 0.1667, 0.8333, 0.4811], ["Ga", 0.0, 0.0, 0.4811], ["Ga", 0.1667, 0.3333, 0.4811], ["Ga", 0.3333, 0.6667, 0.4811], ["Ga", 0.3333, 0.1667, 0.4811], ["Ga", 0.5, 0.5, 0.4811], ["Ga", 0.6667, 0.8333, 0.4811], ["Ga", 0.5, 0.0, 0.4811], ["Ga", 0.6667, 0.3333, 0.4811], ["Ga", 0.8333, 0.6667, 0.4811], ["Ga", 0.8333, 0.1667, 0.4811], ["N", 0.1667, 0.6667, 0.4676], ["N", 0.3333, 1.0, 0.4676], ["N", 0.1667, 0.1667, 0.4676], ["N", 0.3333, 0.5, 0.4676], ["N", 0.5, 0.8333, 0.4676], ["N", 0.5, 0.3333, 0.4676], ["N", 0.6667, 0.6667, 0.4676], ["N", 0.8333, 1.0, 0.4676], ["N", 0.6667, 0.1667, 0.4676], ["N", 0.8333, 0.5, 0.4676], ["N", 0.0, 0.8333, 0.4676], ["N", 1.0, 0.3333, 0.4676], ["Ga", 0.1667, 0.6667, 0.4264], ["Ga", 0.3333, 1.0, 0.4264], ["Ga", 0.1667, 0.1667, 0.4264], ["Ga", 0.3333, 0.5, 0.4264], ["Ga", 0.5, 0.8333, 0.4264], ["Ga", 0.5, 0.3333, 0.4264], ["Ga", 0.6667, 0.6667, 0.4264], ["Ga", 0.8333, 1.0, 0.4264], ["Ga", 0.6667, 0.1667, 0.4264], ["Ga", 0.8333, 0.5, 0.4264], ["Ga", 0.0, 0.8333, 0.4264], ["Ga", 1.0, 0.3333, 0.4264], ["N", 0.0, 0.5, 0.413], ["N", 0.1667, 0.8333, 0.413], ["N", 0.0, 0.0, 0.413], ["N", 0.1667, 0.3333, 0.413], ["N", 0.3333, 0.6667, 0.413], ["N", 0.3333, 0.1667, 0.413], ["N", 0.5, 0.5, 0.413], ["N", 0.6667, 0.8333, 0.413], ["N", 0.5, 0.0, 0.413], ["N", 0.6667, 0.3333, 0.413], ["N", 0.8333, 0.6667, 0.413], ["N", 0.8333, 0.1667, 0.413], ["Ga", 0.0, 0.5, 0.3718], ["Ga", 0.1667, 0.8333, 0.3718], ["Ga", 0.0, 0.0, 0.3718], ["Ga", 0.1667, 0.3333, 0.3718], ["Ga", 0.3333, 0.6667, 0.3718], ["Ga", 0.3333, 0.1667, 0.3718], ["Ga", 0.5, 0.5, 0.3718], ["Ga", 0.6667, 0.8333, 0.3718], ["Ga", 0.5, 0.0, 0.3718], ["Ga", 0.6667, 0.3333, 0.3718], ["Ga", 0.8333, 0.6667, 0.3718], ["Ga", 0.8333, 0.1667, 0.3718], ["N", 0.1667, 0.6667, 0.3583], ["N", 0.3333, 1.0, 0.3583], ["N", 0.1667, 0.1667, 0.3583], ["N", 0.3333, 0.5, 0.3583], ["N", 0.5, 0.8333, 0.3583], ["N", 0.5, 0.3333, 0.3583], ["N", 0.6667, 0.6667, 0.3583], ["N", 0.8333, 1.0, 0.3583], ["N", 0.6667, 0.1667, 0.3583], ["N", 0.8333, 0.5, 0.3583], ["N", 0.0, 0.8333, 0.3583], ["N", 1.0, 0.3333, 0.3583], ["H", 0.3333, 1.0, 0.3369], ["H", 0.1667, 0.1667, 0.3369], ["H", 0.3333, 0.5, 0.3369], ["H", 0.5, 0.8333, 0.3369], ["H", 0.6667, 0.6667, 0.3369], ["H", 0.6667, 0.1667, 0.3369], ["H", 0.8333, 0.5, 0.3369], ["H", 0.0, 0.8333, 0.3369], ["H", 1.0, 0.3333, 0.3369], ["Ga", 0.997, 0.4982, 0.9982], ["Ga", 0.1678, 0.8375, 0.9998], ["Ga", 0.0005, 0.003, 0.0019], ["Ga", 0.1664, 0.3345, 0.0018], ["Ga", 0.331, 0.6616, 0.9993], ["Ga", 0.3304, 0.1694, 0.0003], ["Ga", 0.5026, 0.5009, 0.0011], ["Ga", 0.6641, 0.8352, 0.9987], ["Ga", 0.4993, 0.0007, 0.0005], ["Ga", 0.6649, 0.3315, 0.999], ["Ga", 0.838, 0.6753, 0.9984], ["Ga", 0.8348, 0.1694, 0.0016], ["N", 0.1647, 0.6666, 0.0118], ["N", 0.3335, 0.0024, 0.0134], ["N", 0.1657, 0.1686, 0.0151], ["N", 0.3356, 0.5002, 0.0143], ["N", 0.4958, 0.8308, 0.013], ["N", 0.5018, 0.3342, 0.0134], ["N", 0.6691, 0.6708, 0.0126], ["N", 0.8305, 0.9995, 0.0133], ["N", 0.6652, 0.1669, 0.014], ["N", 0.8317, 0.5031, 0.0117], ["N", 0.0022, 0.8363, 0.0141], ["N", 0.0018, 0.3379, 0.0143], ["Ga", 0.1662, 0.6663, 0.0537], ["Ga", 0.3333, 0.0002, 0.0545], ["Ga", 0.1669, 0.167, 0.0553], ["Ga", 0.3339, 0.5003, 0.055], ["Ga", 0.4995, 0.8327, 0.0542], ["Ga", 0.5006, 0.3333, 0.0545], ["Ga", 0.6677, 0.6677, 0.0541], ["Ga", 0.8326, 0.9996, 0.0546], ["Ga", 0.6662, 0.1669, 0.0547], ["Ga", 0.8332, 0.5006, 0.0536], ["Ga", 0.0003, 0.8332, 0.0548], ["Ga", 0.0005, 0.3346, 0.0549], ["N", 0.0, 0.5, 0.0681], ["N", 0.1667, 0.8333, 0.0681], ["N", 0.0, 0.0, 0.0681], ["N", 0.1667, 0.3333, 0.0681], ["N", 0.3333, 0.6667, 0.0681], ["N", 0.3333, 0.1667, 0.0681], ["N", 0.5, 0.5, 0.0681], ["N", 0.6667, 0.8333, 0.0681], ["N", 0.5, 0.0, 0.0681], ["N", 0.6667, 0.3333, 0.0681], ["N", 0.8333, 0.6667, 0.0681], ["N", 0.8333, 0.1667, 0.0681], ["Ga", 0.0, 0.5, 0.1093], ["Ga", 0.1667, 0.8333, 0.1093], ["Ga", 0.0, 0.0, 0.1093], ["Ga", 0.1667, 0.3333, 0.1093], ["Ga", 0.3333, 0.6667, 0.1093], ["Ga", 0.3333, 0.1667, 0.1093], ["Ga", 0.5, 0.5, 0.1093], ["Ga", 0.6667, 0.8333, 0.1093], ["Ga", 0.5, 0.0, 0.1093], ["Ga", 0.6667, 0.3333, 0.1093], ["Ga", 0.8333, 0.6667, 0.1093], ["Ga", 0.8333, 0.1667, 0.1093], ["N", 0.1667, 0.6667, 0.1228], ["N", 0.3333, 1.0, 0.1228], ["N", 0.1667, 0.1667, 0.1228], ["N", 0.3333, 0.5, 0.1228], ["N", 0.5, 0.8333, 0.1228], ["N", 0.5, 0.3333, 0.1228], ["N", 0.6667, 0.6667, 0.1228], ["N", 0.8333, 1.0, 0.1228], ["N", 0.6667, 0.1667, 0.1228], ["N", 0.8333, 0.5, 0.1228], ["N", 0.0, 0.8333, 0.1228], ["N", 1.0, 0.3333, 0.1228], ["Ga", 0.1667, 0.6667, 0.1639], ["Ga", 0.3333, 1.0, 0.1639], ["Ga", 0.1667, 0.1667, 0.1639], ["Ga", 0.3333, 0.5, 0.1639], ["Ga", 0.5, 0.8333, 0.1639], ["Ga", 0.5, 0.3333, 0.1639], ["Ga", 0.6667, 0.6667, 0.1639], ["Ga", 0.8333, 1.0, 0.1639], ["Ga", 0.6667, 0.1667, 0.1639], ["Ga", 0.8333, 0.5, 0.1639], ["Ga", 0.0, 0.8333, 0.1639], ["Ga", 1.0, 0.3333, 0.1639], ["N", 0.0, 0.5, 0.1774], ["N", 0.1667, 0.8333, 0.1774], ["N", 0.0, 0.0, 0.1774], ["N", 0.1667, 0.3333, 0.1774], ["N", 0.3333, 0.6667, 0.1774], ["N", 0.3333, 0.1667, 0.1774], ["N", 0.5, 0.5, 0.1774], ["N", 0.6667, 0.8333, 0.1774], ["N", 0.5, 0.0, 0.1774], ["N", 0.6667, 0.3333, 0.1774], ["N", 0.8333, 0.6667, 0.1774], ["N", 0.8333, 0.1667, 0.1774], ["Ga", 0.0, 0.5, 0.2186], ["Ga", 0.1667, 0.8333, 0.2186], ["Ga", 0.0, 0.0, 0.2186], ["Ga", 0.1667, 0.3333, 0.2186], ["Ga", 0.3333, 0.6667, 0.2186], ["Ga", 0.3333, 0.1667, 0.2186], ["Ga", 0.5, 0.5, 0.2186], ["Ga", 0.6667, 0.8333, 0.2186], ["Ga", 0.5, 0.0, 0.2186], ["Ga", 0.6667, 0.3333, 0.2186], ["Ga", 0.8333, 0.6667, 0.2186], ["Ga", 0.8333, 0.1667, 0.2186], ["N", 0.1667, 0.6667, 0.2321], ["N", 0.3333, 1.0, 0.2321], ["N", 0.1667, 0.1667, 0.2321], ["N", 0.3333, 0.5, 0.2321], ["N", 0.5, 0.8333, 0.2321], ["N", 0.5, 0.3333, 0.2321], ["N", 0.6667, 0.6667, 0.2321], ["N", 0.8333, 1.0, 0.2321], ["N", 0.6667, 0.1667, 0.2321], ["N", 0.8333, 0.5, 0.2321], ["N", 0.0, 0.8333, 0.2321], ["N", 1.0, 0.3333, 0.2321], ["H", 0.3333, 1.0, 0.2535], ["H", 0.1667, 0.1667, 0.2535], ["H", 0.3333, 0.5, 0.2535], ["H", 0.5, 0.8333, 0.2535], ["H", 0.6667, 0.6667, 0.2535], ["H", 0.6667, 0.1667, 0.2535], ["H", 0.8333, 0.5, 0.2535], ["H", 0.0, 0.8333, 0.2535], ["H", 1.0, 0.3333, 0.2535], ["O", 0.8307, 0.6626, 0.6278], ["Ti", 0.7342, 0.9844, 0.6553], ["O", 0.6488, 0.4398, 0.779], ["O", 0.6455, 0.8394, 0.9597], ["O", 0.6477, 0.1727, 0.7852], ["O", 0.5599, 0.8087, 0.7159], ["O", 0.5, 0.6167, 0.8576], ["O", 0.4275, 0.0705, 0.8245], ["O", 0.6586, 0.8444, 0.6243], ["O", 0.8236, 0.8331, 0.8418], ["O", 0.9986, 0.4852, 0.7022], ["O", 0.3317, 0.3531, 0.8306], ["O", 0.5427, 0.5497, 0.736], ["Ti", 0.1355, 0.1772, 0.9387], ["O", 0.6012, 0.6713, 0.8079], ["Ti", 0.9189, 0.0304, 0.8406], ["O", 0.6154, 0.4594, 0.8335], ["Ti", 0.4545, 0.8945, 0.6977], ["Ti", 0.3464, 0.4468, 0.7437], ["O", 0.1176, 0.9488, 0.728], ["O", 0.2924, 0.3246, 0.9176], ["O", 0.1635, 0.0396, 0.9196], ["O", 0.3953, 0.0241, 0.6998], ["O", 0.7447, 0.6079, 0.7028], ["Ti", 0.6945, 0.5144, 0.7422], ["Ti", 0.7229, 0.9744, 0.7307], ["Ti", 0.1179, 0.9599, 0.6489], ["O", 0.3243, 0.1812, 0.9624], ["O", 0.2206, 0.3566, 0.6298], ["O", 0.5059, 0.5102, 0.9615], ["O", 0.12, 0.7178, 0.7456], ["Nd", 0.6863, 0.683, 0.9254], ["Nd", 0.4324, 0.2467, 0.7956], ["O", 0.8302, 0.0807, 0.8666], ["O", 0.2097, 0.1029, 0.6797], ["Nd", 0.1245, 0.6633, 0.8012], ["O", 0.6947, 0.7905, 0.6708], ["O", 0.0959, 0.8932, 0.7867], ["Ti", 0.7743, 0.4695, 0.8131], ["O", 0.6257, 0.3447, 0.6322], ["Nd", 0.4217, 0.1212, 0.9296], ["O", 0.4801, 0.2792, 0.7], ["Ti", 0.6147, 0.6801, 0.7008], ["O", 0.1814, 0.3355, 0.963], ["Nd", 0.4021, 0.3155, 0.6528], ["O", 0.8086, 0.0629, 0.6909], ["O", 0.8877, 0.892, 0.9096], ["Ti", 0.8266, 0.0294, 0.9027], ["Ti", 0.7858, 0.2852, 0.7636], ["O", 0.8638, 0.2037, 0.7392], ["Ti", 0.3508, 0.9428, 0.8524], ["O", 0.252, 0.6301, 0.884], ["Ti", 0.5747, 0.9239, 0.9356], ["O", 0.269, 0.2778, 0.7277], ["O", 0.8615, 0.7293, 0.9604], ["Ti", 0.2846, 0.1264, 0.7138], ["O", 0.9939, 0.4912, 0.6313], ["O", 0.8496, 0.2034, 0.9642], ["O", 0.3169, 0.028, 0.8805], ["O", 0.3684, 0.4275, 0.7801], ["Nd", 0.3063, 0.2457, 0.8731], ["O", 0.4671, 0.8656, 0.8532], ["O", 0.3088, 0.6179, 0.9609], ["O", 0.2891, 0.1165, 0.6279], ["Ti", 0.5301, 0.6817, 0.6437], ["Ti", 0.4316, 0.7301, 0.8845], ["O", 0.8523, 0.6696, 0.7508], ["Nd", 0.8384, 0.8282, 0.7857], ["O", 0.8, 0.3935, 0.8452], ["O", 0.7085, 0.0941, 0.9205], ["O", 0.6907, 0.9255, 0.7666], ["O", 0.8961, 0.4331, 0.7863], ["O", 0.5249, 0.5382, 0.626], ["Ti", 0.5896, 0.2014, 0.7069], ["O", 0.3274, 0.8582, 0.7802], ["O", 0.0261, 0.748, 0.913], ["Ti", 0.8191, 0.3191, 0.9432], ["O", 0.4979, 0.9971, 0.9614], ["Ti", 0.2145, 0.9168, 0.7603], ["O", 0.1519, 0.8377, 0.6305], ["O", 0.3489, 0.1063, 0.7545], ["O", 0.8269, 0.8735, 0.7254], ["O", 0.9953, 0.8201, 0.68], ["Ti", 0.9021, 0.2615, 0.7], ["Nd", 0.1702, 0.4985, 0.6571], ["Ti", 0.6634, 0.6399, 0.8451], ["O", 0.7363, 0.2648, 0.6838], ["O", 0.3046, 0.6119, 0.8115], ["O", 0.3694, 0.6726, 0.6293], ["O", 0.8063, 0.1242, 0.6309], ["Nd", 0.5362, 0.9347, 0.801], ["O", 0.9976, 0.1702, 0.9165], ["Nd", 0.0142, 0.8308, 0.8704], ["O", 0.9732, 0.4831, 0.9587], ["Ti", 0.4058, 0.5328, 0.8159], ["O", 0.2842, 0.7239, 0.6956], ["O", 0.1776, 0.8038, 0.8416], ["Ti", 0.0285, 0.8729, 0.9402], ["Ti", 0.7221, 0.417, 0.8786], ["O", 0.5486, 0.9329, 0.6651], ["O", 0.5955, 0.0444, 0.7242], ["O", 0.9963, 0.9877, 0.6297], ["Ti", 0.1524, 0.6116, 0.7218], ["O", 0.8863, 0.6496, 0.8162], ["O", 0.0215, 0.0201, 0.9633], ["Ti", 0.9399, 0.8037, 0.7152], ["O", 0.4586, 0.5707, 0.6789], ["O", 0.2358, 0.5254, 0.7398], ["Nd", 0.1652, 0.6606, 0.9285], ["O", 0.6673, 0.3143, 0.9594], ["O", 0.5439, 0.3059, 0.89], ["Nd", 0.8252, 0.5239, 0.6584], ["O", 0.8234, 0.3987, 0.9063], ["O", 0.7043, 0.3436, 0.7348], ["O", 0.9037, 0.0492, 0.8046], ["O", 0.4406, 0.6022, 0.9141], ["O", 0.0542, 0.2962, 0.6842], ["O", 0.7561, 0.6083, 0.8783], ["O", 0.4091, 0.8463, 0.9142], ["Ti", 0.3519, 0.4832, 0.9431], ["O", 0.0863, 0.0644, 0.854], ["O", 0.1607, 0.8442, 0.9604], ["O", 0.6406, 0.8522, 0.9034]]}, "structure_after_r2scan": {"lattice_angstrom": [[9.567, 5.524, 0.0], [-9.567, 5.524, 0.0], [0.0, 0.0, 47.524]], "sites_fractional": [["Ga", 0.9963, 0.4952, 0.5928], ["Ga", 0.1622, 0.8284, 0.592], ["Ga", 0.9993, 0.9961, 0.5908], ["Ga", 0.174, 0.3317, 0.5931], ["Ga", 0.3353, 0.6648, 0.5909], ["Ga", 0.3256, 0.1578, 0.5902], ["Ga", 0.5017, 0.5021, 0.5874], ["Ga", 0.6698, 0.8342, 0.5872], ["Ga", 0.5001, 0.9997, 0.5841], ["Ga", 0.6602, 0.3359, 0.5951], ["Ga", 0.8336, 0.6655, 0.592], ["Ga", 0.8335, 0.1622, 0.5932], ["N", 0.1663, 0.6633, 0.5787], ["N", 0.3307, 0.9942, 0.5766], ["N", 0.1638, 0.1639, 0.5769], ["N", 0.3334, 0.5004, 0.5762], ["N", 0.4986, 0.8321, 0.5761], ["N", 0.4944, 0.3284, 0.5776], ["N", 0.6698, 0.6678, 0.5755], ["N", 0.836, 0.0014, 0.5767], ["N", 0.6681, 0.1698, 0.5792], ["N", 0.83, 0.4939, 0.5781], ["N", 0.0002, 0.8311, 0.5767], ["N", 0.0014, 0.329, 0.5795], ["Ga", 0.166, 0.666, 0.5368], ["Ga", 0.331, 0.999, 0.5352], ["Ga", 0.1658, 0.1669, 0.5362], ["Ga", 0.3324, 0.4995, 0.5357], ["Ga", 0.4991, 0.8315, 0.5347], ["Ga", 0.4998, 0.3322, 0.5363], ["Ga", 0.6683, 0.6667, 0.5351], ["Ga", 0.8351, 0.0014, 0.5358], ["Ga", 0.6695, 0.1701, 0.5363], ["Ga", 0.833, 0.4992, 0.5371], ["Ga", 0.9995, 0.8328, 0.5362], ["Ga", 0.0009, 0.3331, 0.5374], ["N", 0.0, 0.5, 0.5223], ["N", 0.1667, 0.8333, 0.5223], ["N", 0.0, 0.0, 0.5223], ["N", 0.1667, 0.3333, 0.5223], ["N", 0.3333, 0.6667, 0.5223], ["N", 0.3333, 0.1667, 0.5223], ["N", 0.5, 0.5, 0.5223], ["N", 0.6667, 0.8333, 0.5223], ["N", 0.5, 0.0, 0.5223], ["N", 0.6667, 0.3333, 0.5223], ["N", 0.8333, 0.6667, 0.5223], ["N", 0.8333, 0.1667, 0.5223], ["Ga", 0.0, 0.5, 0.4811], ["Ga", 0.1667, 0.8333, 0.4811], ["Ga", 0.0, 0.0, 0.4811], ["Ga", 0.1667, 0.3333, 0.4811], ["Ga", 0.3333, 0.6667, 0.4811], ["Ga", 0.3333, 0.1667, 0.4811], ["Ga", 0.5, 0.5, 0.4811], ["Ga", 0.6667, 0.8333, 0.4811], ["Ga", 0.5, 0.0, 0.4811], ["Ga", 0.6667, 0.3333, 0.4811], ["Ga", 0.8333, 0.6667, 0.4811], ["Ga", 0.8333, 0.1667, 0.4811], ["N", 0.1667, 0.6667, 0.4676], ["N", 0.3333, 1.0, 0.4676], ["N", 0.1667, 0.1667, 0.4676], ["N", 0.3333, 0.5, 0.4676], ["N", 0.5, 0.8333, 0.4676], ["N", 0.5, 0.3333, 0.4676], ["N", 0.6667, 0.6667, 0.4676], ["N", 0.8333, 1.0, 0.4676], ["N", 0.6667, 0.1667, 0.4676], ["N", 0.8333, 0.5, 0.4676], ["N", 0.0, 0.8333, 0.4676], ["N", 1.0, 0.3333, 0.4676], ["Ga", 0.1667, 0.6667, 0.4264], ["Ga", 0.3333, 1.0, 0.4264], ["Ga", 0.1667, 0.1667, 0.4264], ["Ga", 0.3333, 0.5, 0.4264], ["Ga", 0.5, 0.8333, 0.4264], ["Ga", 0.5, 0.3333, 0.4264], ["Ga", 0.6667, 0.6667, 0.4264], ["Ga", 0.8333, 1.0, 0.4264], ["Ga", 0.6667, 0.1667, 0.4264], ["Ga", 0.8333, 0.5, 0.4264], ["Ga", 0.0, 0.8333, 0.4264], ["Ga", 1.0, 0.3333, 0.4264], ["N", 0.0, 0.5, 0.413], ["N", 0.1667, 0.8333, 0.413], ["N", 0.0, 0.0, 0.413], ["N", 0.1667, 0.3333, 0.413], ["N", 0.3333, 0.6667, 0.413], ["N", 0.3333, 0.1667, 0.413], ["N", 0.5, 0.5, 0.413], ["N", 0.6667, 0.8333, 0.413], ["N", 0.5, 0.0, 0.413], ["N", 0.6667, 0.3333, 0.413], ["N", 0.8333, 0.6667, 0.413], ["N", 0.8333, 0.1667, 0.413], ["Ga", 0.0, 0.5, 0.3718], ["Ga", 0.1667, 0.8333, 0.3718], ["Ga", 0.0, 0.0, 0.3718], ["Ga", 0.1667, 0.3333, 0.3718], ["Ga", 0.3333, 0.6667, 0.3718], ["Ga", 0.3333, 0.1667, 0.3718], ["Ga", 0.5, 0.5, 0.3718], ["Ga", 0.6667, 0.8333, 0.3718], ["Ga", 0.5, 0.0, 0.3718], ["Ga", 0.6667, 0.3333, 0.3718], ["Ga", 0.8333, 0.6667, 0.3718], ["Ga", 0.8333, 0.1667, 0.3718], ["N", 0.1667, 0.6667, 0.3583], ["N", 0.3333, 1.0, 0.3583], ["N", 0.1667, 0.1667, 0.3583], ["N", 0.3333, 0.5, 0.3583], ["N", 0.5, 0.8333, 0.3583], ["N", 0.5, 0.3333, 0.3583], ["N", 0.6667, 0.6667, 0.3583], ["N", 0.8333, 1.0, 0.3583], ["N", 0.6667, 0.1667, 0.3583], ["N", 0.8333, 0.5, 0.3583], ["N", 0.0, 0.8333, 0.3583], ["N", 1.0, 0.3333, 0.3583], ["H", 0.3333, 1.0, 0.3369], ["H", 0.1667, 0.1667, 0.3369], ["H", 0.3333, 0.5, 0.3369], ["H", 0.5, 0.8333, 0.3369], ["H", 0.6667, 0.6667, 0.3369], ["H", 0.6667, 0.1667, 0.3369], ["H", 0.8333, 0.5, 0.3369], ["H", 0.0, 0.8333, 0.3369], ["H", 1.0, 0.3333, 0.3369], ["Ga", 0.9974, 0.4986, 0.9977], ["Ga", 0.1684, 0.8389, 0.9985], ["Ga", 0.0016, 0.0034, 0.0012], ["Ga", 0.1678, 0.3356, 0.002], ["Ga", 0.331, 0.6622, 0.9993], ["Ga", 0.3316, 0.1705, 0.9995], ["Ga", 0.5036, 0.5023, 0.0005], ["Ga", 0.6647, 0.8363, 0.9985], ["Ga", 0.5006, 0.002, 0.0], ["Ga", 0.6658, 0.3319, 0.9992], ["Ga", 0.8388, 0.6762, 0.9974], ["Ga", 0.8355, 0.1705, 0.0016], ["N", 0.1648, 0.6678, 0.0115], ["N", 0.3342, 0.0032, 0.0128], ["N", 0.1667, 0.1689, 0.0147], ["N", 0.3373, 0.5016, 0.0143], ["N", 0.4967, 0.832, 0.0127], ["N", 0.5022, 0.3353, 0.013], ["N", 0.6704, 0.6719, 0.0121], ["N", 0.832, 0.0003, 0.0131], ["N", 0.6661, 0.1673, 0.0141], ["N", 0.8328, 0.5042, 0.0114], ["N", 0.0029, 0.8365, 0.0135], ["N", 0.003, 0.3393, 0.0142], ["Ga", 0.166, 0.6667, 0.0535], ["Ga", 0.3332, 0.0003, 0.0541], ["Ga", 0.167, 0.1669, 0.0551], ["Ga", 0.3342, 0.5005, 0.0549], ["Ga", 0.4995, 0.833, 0.0541], ["Ga", 0.5004, 0.3334, 0.0543], ["Ga", 0.6679, 0.6678, 0.0538], ["Ga", 0.8329, 0.9997, 0.0544], ["Ga", 0.6662, 0.1668, 0.0548], ["Ga", 0.8334, 0.501, 0.0534], ["Ga", 0.0004, 0.8332, 0.0543], ["Ga", 0.0007, 0.3349, 0.0548], ["N", 0.0, 0.5, 0.0681], ["N", 0.1667, 0.8333, 0.0681], ["N", 0.0, 0.0, 0.0681], ["N", 0.1667, 0.3333, 0.0681], ["N", 0.3333, 0.6667, 0.0681], ["N", 0.3333, 0.1667, 0.0681], ["N", 0.5, 0.5, 0.0681], ["N", 0.6667, 0.8333, 0.0681], ["N", 0.5, 0.0, 0.0681], ["N", 0.6667, 0.3333, 0.0681], ["N", 0.8333, 0.6667, 0.0681], ["N", 0.8333, 0.1667, 0.0681], ["Ga", 0.0, 0.5, 0.1093], ["Ga", 0.1667, 0.8333, 0.1093], ["Ga", 0.0, 0.0, 0.1093], ["Ga", 0.1667, 0.3333, 0.1093], ["Ga", 0.3333, 0.6667, 0.1093], ["Ga", 0.3333, 0.1667, 0.1093], ["Ga", 0.5, 0.5, 0.1093], ["Ga", 0.6667, 0.8333, 0.1093], ["Ga", 0.5, 0.0, 0.1093], ["Ga", 0.6667, 0.3333, 0.1093], ["Ga", 0.8333, 0.6667, 0.1093], ["Ga", 0.8333, 0.1667, 0.1093], ["N", 0.1667, 0.6667, 0.1228], ["N", 0.3333, 1.0, 0.1228], ["N", 0.1667, 0.1667, 0.1228], ["N", 0.3333, 0.5, 0.1228], ["N", 0.5, 0.8333, 0.1228], ["N", 0.5, 0.3333, 0.1228], ["N", 0.6667, 0.6667, 0.1228], ["N", 0.8333, 1.0, 0.1228], ["N", 0.6667, 0.1667, 0.1228], ["N", 0.8333, 0.5, 0.1228], ["N", 0.0, 0.8333, 0.1228], ["N", 1.0, 0.3333, 0.1228], ["Ga", 0.1667, 0.6667, 0.1639], ["Ga", 0.3333, 1.0, 0.1639], ["Ga", 0.1667, 0.1667, 0.1639], ["Ga", 0.3333, 0.5, 0.1639], ["Ga", 0.5, 0.8333, 0.1639], ["Ga", 0.5, 0.3333, 0.1639], ["Ga", 0.6667, 0.6667, 0.1639], ["Ga", 0.8333, 1.0, 0.1639], ["Ga", 0.6667, 0.1667, 0.1639], ["Ga", 0.8333, 0.5, 0.1639], ["Ga", 0.0, 0.8333, 0.1639], ["Ga", 1.0, 0.3333, 0.1639], ["N", 0.0, 0.5, 0.1774], ["N", 0.1667, 0.8333, 0.1774], ["N", 0.0, 0.0, 0.1774], ["N", 0.1667, 0.3333, 0.1774], ["N", 0.3333, 0.6667, 0.1774], ["N", 0.3333, 0.1667, 0.1774], ["N", 0.5, 0.5, 0.1774], ["N", 0.6667, 0.8333, 0.1774], ["N", 0.5, 0.0, 0.1774], ["N", 0.6667, 0.3333, 0.1774], ["N", 0.8333, 0.6667, 0.1774], ["N", 0.8333, 0.1667, 0.1774], ["Ga", 0.0, 0.5, 0.2186], ["Ga", 0.1667, 0.8333, 0.2186], ["Ga", 0.0, 0.0, 0.2186], ["Ga", 0.1667, 0.3333, 0.2186], ["Ga", 0.3333, 0.6667, 0.2186], ["Ga", 0.3333, 0.1667, 0.2186], ["Ga", 0.5, 0.5, 0.2186], ["Ga", 0.6667, 0.8333, 0.2186], ["Ga", 0.5, 0.0, 0.2186], ["Ga", 0.6667, 0.3333, 0.2186], ["Ga", 0.8333, 0.6667, 0.2186], ["Ga", 0.8333, 0.1667, 0.2186], ["N", 0.1667, 0.6667, 0.2321], ["N", 0.3333, 1.0, 0.2321], ["N", 0.1667, 0.1667, 0.2321], ["N", 0.3333, 0.5, 0.2321], ["N", 0.5, 0.8333, 0.2321], ["N", 0.5, 0.3333, 0.2321], ["N", 0.6667, 0.6667, 0.2321], ["N", 0.8333, 1.0, 0.2321], ["N", 0.6667, 0.1667, 0.2321], ["N", 0.8333, 0.5, 0.2321], ["N", 0.0, 0.8333, 0.2321], ["N", 1.0, 0.3333, 0.2321], ["H", 0.3333, 1.0, 0.2535], ["H", 0.1667, 0.1667, 0.2535], ["H", 0.3333, 0.5, 0.2535], ["H", 0.5, 0.8333, 0.2535], ["H", 0.6667, 0.6667, 0.2535], ["H", 0.6667, 0.1667, 0.2535], ["H", 0.8333, 0.5, 0.2535], ["H", 0.0, 0.8333, 0.2535], ["H", 1.0, 0.3333, 0.2535], ["O", 0.8354, 0.6576, 0.6292], ["Ti", 0.7296, 0.9797, 0.6562], ["O", 0.6278, 0.4126, 0.7808], ["O", 0.6476, 0.8414, 0.9593], ["O", 0.662, 0.1457, 0.7859], ["O", 0.5476, 0.7924, 0.7159], ["O", 0.4748, 0.6082, 0.858], ["O", 0.4059, 0.0501, 0.8199], ["O", 0.6546, 0.8399, 0.6255], ["O", 0.8058, 0.8206, 0.8411], ["O", 0.0065, 0.4931, 0.6971], ["O", 0.3097, 0.3385, 0.8325], ["O", 0.5401, 0.5493, 0.7374], ["Ti", 0.1446, 0.1776, 0.9397], ["O", 0.5774, 0.67, 0.8087], ["Ti", 0.9194, 0.0164, 0.8397], ["O", 0.5928, 0.4581, 0.8324], ["Ti", 0.4531, 0.8915, 0.6988], ["Ti", 0.343, 0.4565, 0.7444], ["O", 0.112, 0.9691, 0.7283], ["O", 0.287, 0.3307, 0.9168], ["O", 0.1716, 0.0457, 0.9184], ["O", 0.3891, 0.0155, 0.7053], ["O", 0.7326, 0.5779, 0.702], ["Ti", 0.6791, 0.4949, 0.7441], ["Ti", 0.7092, 0.94, 0.7299], ["Ti", 0.1318, 0.9679, 0.6488], ["O", 0.3228, 0.1802, 0.9615], ["O", 0.2242, 0.3534, 0.6305], ["O", 0.507, 0.515, 0.9608], ["O", 0.0919, 0.7332, 0.7348], ["Nd", 0.6808, 0.6887, 0.9261], ["Nd", 0.4081, 0.2469, 0.7986], ["O", 0.8448, 0.0838, 0.8656], ["O", 0.2215, 0.109, 0.6799], ["Nd", 0.1022, 0.6614, 0.8015], ["O", 0.6906, 0.786, 0.6713], ["O", 0.0733, 0.8595, 0.7848], ["Ti", 0.7571, 0.4564, 0.8146], ["O", 0.6299, 0.3435, 0.6332], ["Nd", 0.4104, 0.1008, 0.9287], ["O", 0.4845, 0.2745, 0.7005], ["Ti", 0.6272, 0.6676, 0.7011], ["O", 0.1857, 0.3362, 0.9634], ["Nd", 0.4129, 0.3186, 0.6539], ["O", 0.8109, 0.0528, 0.6923], ["O", 0.8905, 0.8864, 0.9096], ["Ti", 0.8336, 0.0343, 0.9021], ["Ti", 0.7911, 0.2775, 0.7657], ["O", 0.8866, 0.227, 0.7404], ["Ti", 0.3392, 0.9362, 0.8504], ["O", 0.2423, 0.6343, 0.8859], ["Ti", 0.5814, 0.9294, 0.9349], ["O", 0.2787, 0.2922, 0.7272], ["O", 0.8606, 0.7264, 0.959], ["Ti", 0.2907, 0.1369, 0.7148], ["O", 0.9986, 0.4879, 0.6317], ["O", 0.8498, 0.2019, 0.9642], ["O", 0.3293, 0.033, 0.8792], ["O", 0.3554, 0.4261, 0.7809], ["Nd", 0.2824, 0.222, 0.8755], ["O", 0.4546, 0.859, 0.8512], ["O", 0.307, 0.6187, 0.9609], ["O", 0.2984, 0.1227, 0.6282], ["Ti", 0.5275, 0.6717, 0.6449], ["Ti", 0.4213, 0.7296, 0.885], ["O", 0.8305, 0.6459, 0.7539], ["Nd", 0.8137, 0.808, 0.7866], ["O", 0.7581, 0.3684, 0.8463], ["O", 0.7157, 0.1002, 0.9196], ["O", 0.6809, 0.9057, 0.7669], ["O", 0.8887, 0.4312, 0.7894], ["O", 0.5248, 0.5313, 0.6261], ["Ti", 0.5955, 0.1963, 0.7086], ["O", 0.3026, 0.8315, 0.7747], ["O", 0.0325, 0.7499, 0.9109], ["Ti", 0.8175, 0.3165, 0.9432], ["O", 0.5025, 0.0006, 0.9609], ["Ti", 0.2044, 0.9144, 0.7592], ["O", 0.164, 0.845, 0.6305], ["O", 0.3324, 0.1065, 0.7577], ["O", 0.8073, 0.8375, 0.7247], ["O", 0.0067, 0.8176, 0.6815], ["Ti", 0.9041, 0.2487, 0.7009], ["Nd", 0.1712, 0.4918, 0.6575], ["Ti", 0.6383, 0.6314, 0.8457], ["O", 0.7417, 0.2621, 0.6852], ["O", 0.2784, 0.5998, 0.8123], ["O", 0.3681, 0.6659, 0.6302], ["O", 0.8056, 0.1197, 0.6316], ["Nd", 0.5125, 0.9136, 0.7985], ["O", 0.0016, 0.1648, 0.9166], ["Nd", 0.9819, 0.7928, 0.8677], ["O", 0.9756, 0.4839, 0.9579], ["Ti", 0.3813, 0.5236, 0.8175], ["O", 0.2848, 0.7168, 0.693], ["O", 0.1617, 0.7918, 0.8417], ["Ti", 0.0208, 0.8692, 0.9373], ["Ti", 0.698, 0.4061, 0.8808], ["O", 0.55, 0.9429, 0.6665], ["O", 0.6043, 0.0382, 0.7238], ["O", 0.0066, 0.9895, 0.6297], ["Ti", 0.1473, 0.6163, 0.7186], ["O", 0.876, 0.6368, 0.8203], ["O", 0.0236, 0.0172, 0.9626], ["Ti", 0.9635, 0.801, 0.7166], ["O", 0.4633, 0.5576, 0.6788], ["O", 0.2291, 0.5345, 0.7395], ["Nd", 0.1651, 0.6661, 0.9304], ["O", 0.6697, 0.3123, 0.96], ["O", 0.5222, 0.2962, 0.8928], ["Nd", 0.8299, 0.5104, 0.6591], ["O", 0.8087, 0.394, 0.9064], ["O", 0.6999, 0.3291, 0.7372], ["O", 0.918, 0.0324, 0.8032], ["O", 0.4407, 0.6101, 0.914], ["O", 0.061, 0.2946, 0.6856], ["O", 0.7324, 0.5986, 0.8797], ["O", 0.4105, 0.8537, 0.9145], ["Ti", 0.3505, 0.4858, 0.9426], ["O", 0.0774, 0.0311, 0.8542], ["O", 0.1625, 0.8446, 0.959], ["O", 0.6445, 0.8572, 0.903]]}, "definitions": "The barrier for holes is the channel's valence edge less the insulator's, and that for electrons is the insulator's conduction edge less the channel's. By our own rule, the glass's valence edge passes over one filled level for every 20 anions, which in oxides usually puts it 0.2 to 0.7 eV under the highest, and with nitrogen can put it further. Its conduction edge passes over up to as many empty levels that are spread over fewer than ten atoms.", "run_times": ["r²SCAN and HSE06 on the channel's crystal in our DFT code (4 atoms): 11 s on 16 vCPUs (Intel Xeon).", "melt, quench and vibrations of the glass with PET-MAD, 6 runs (97 atoms): 1,453 to 2,332 s each on 4 vCPUs (AMD EPYC).", "r²SCAN relaxation of the glass in our DFT code, 6 runs (97 atoms): 340 to 1,098 s each on 16 vCPUs (Intel Xeon).", "levels of the glass in our DFT code, once with HSE06 and twice with dielectric-dependent PBE0, 6 runs (97 atoms): 421 to 901 s each on 16 vCPUs (Intel Xeon).", "melt and quench of the insulator on the channel with PET-MAD, 10 runs (291 atoms): 588 to 1,974 s each on 16 vCPUs (AMD EPYC, Intel Xeon).", "r²SCAN relaxation of the stack in our DFT code, 10 runs (381 atoms): 608 to 1,703 s each on 16 vCPUs (Intel Xeon)."]}